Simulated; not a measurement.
{"formula": "GdCu4In", "space_group": "F-43m", "property": "electric field gradients and quadrupole couplings", "method": {"name": "r²SCAN", "program": "dft", "known_error": "In our tests on 74 crystals, none a known magnet or with a U, 83 quadrupole couplings lay typically 10% from the measured ones, but small ones can be far off, and in four salts with nearly degenerate d orbitals Fe's Mössbauer splittings were mostly 1.6 to 3 times too large."}, "notes": ["The gradients are for atoms at rest. Vzz is the tensor's principal value of largest size. A coupling is the size of eQVzz/h, for the isotope's tabulated quadrupole moment Q (Stone, IAEA, INDC(NDS)-0833, 2021).", "Spin–orbit coupling is left out, which can move the gradients at and beside Gd and In. In our tests it moved some heavy elements' by next to nothing, and Bi's in Bi₂Se₃ by over half.", "The gradient at Gd is less sure than the known error says: in our tests on three metals, Gd's was 0.4 to 1.6 times the measured one.", "The gradients are those of the magnetic state, whose order, uneven filling of the orbitals or slight distortion can give a site a gradient or an asymmetry that the structure's symmetry forbids. Where it makes a site's atoms differ, the largest is given. An NQR line leaves out the hyperfine field of that order, which would split it.", "The remaining notes are on the crystal's structure and ground state.", "r²SCAN can choose the wrong magnetic order in a metal."], "caution": "Some of these results are doubtful; see the notes after them.", "structure": {"cell": {"a": 7.206}, "sites": [["Gd", "4a", 0, 0, 0], ["Cu", "16e", 0.6244, 0.6244, 0.6244], ["In", "4c", 0.25, 0.25, 0.25]], "relaxed_in": "r²SCAN", "starting_structure": "a calculated one from the Materials Project"}, "values": {"sites": {"Gd": {"Vzz_1e21_V_per_m2": -0.03}, "Cu": {"Vzz_1e21_V_per_m2": -5.31, "asymmetry": 0.0, "Vzz_axis": "along ⟨111⟩", "isotope": "63Cu", "quadrupole_coupling_size_MHz": 28.3, "highest_NQR_line_MHz": 14.1}, "In": {"Vzz_1e21_V_per_m2": -0.11, "asymmetry": 0.29, "isotope": "115In", "quadrupole_coupling_size_MHz": 2.14, "highest_NQR_line_MHz": 0.355}}}, "ground_state": {"method": "r²SCAN", "program": "dft", "energy_above_hull_meV_per_atom": 0, "magnetic_order": "antiferromagnetic"}, "notes_on_the_results": {"notes": ["Among the atoms of Cu, Vzz lies along 4 different directions.", "By Löwdin's projections, Cu's d orbitals hold 9.75 electrons, and dxy + dx²−y² − (dxz + dyz)/2 − dz² is −0.02, with z along the axis of Vzz. These counts move charge from anions to cations, so they compare only between sites with like neighbours, and to about 0.03 electron. A positive imbalance makes Vzz more positive, but uneven p orbitals, which aren't counted, often outweigh it.", "At Gd and In, a coarser mesh of k-points may change the gradient by up to a quarter, or by 0.04 × 10²¹ V/m² where it is small.", "At Gd the asymmetry comes out as 0.00, and 155Gd's coupling and highest NQR line as 0.895 and 0.448 MHz. Only Vzz is given as a value, and it shows only that the gradient is near zero, since in a metal so small a one may be mostly the k-mesh's noise."]}, "run_times": {"this_property": ["r²SCAN single point with electric field gradients, 2 runs (24 atoms, spin-polarised): 3.0 min (245 k-points) and 4.6 min (600 k-points) on 16 vCPUs (AMD EPYC).", "r²SCAN single point (24 atoms, 256 k-points, spin-polarised): 2.8 min on 16 vCPUs (AMD EPYC).", "Together these used 2.8 vCPU-hours."]}}